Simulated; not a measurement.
{"formula": "Ag2NiScF7", "space_group": "Imm2", "property": "orbital make-up of the electronic states", "method": {"name": "r²SCAN+U (U = 2.4 eV on Ni), with Löwdin's projections of the states", "program": "our DFT code", "known_error": "In our tests on eleven compounds of Cr to Ni, VASP's U, which acts on other orbitals than our DFT code's, gave the d states 1 to 9 points more of the valence edge, in one made the lowest empty state another band's, and moved the d states' centre up by up to 0.4 eV and the anion's p down by up to 0.6 in the five where those were compared, while another choice of orbitals often changes a share by 10 to 60% of itself."}, "notes": ["Our DFT code projects the states on free atoms' orbitals, made orthogonal by Löwdin's method, and our own script averages over energy, so counts and shares are approximate.", "A shell's centre is the mean energy of the middle 80% of its filled states, over all its element's atoms, and its marks are the means around their 10% and 90% points. Its count includes its share of the bonds, so a formally empty shell has one too.", "What a shell has below the lowest energy that is counted, as in the 2s bands of N, O and F, is left out, so its count can be short.", "Energies are from the valence-band top, and states are counted down to −12 eV. A shell may have gaps between its marks, so its centre is a mean and needn't be a level. Weight in a distant band can pull a mark far out, and the centre too.", "The U lowers the filled states of the shell that it acts on and raises the empty ones, so these figures depend on its size.", "The shares of the highest filled and the lowest empty state are means over any states that are degenerate with them. Those within 0.3 eV can differ, since a flatter band nearby can outweigh that state.", "The d shell of Sc is wide enough to take in part of the neighbours' states, so its weight in the filled states can be too high.", "The remaining notes are on the crystal's structure and ground state.", "In our tests on five chlorides and bromides, the gap in r²SCAN with a U was up to 1.5 eV too narrow. We have tested no fluoride, whose gap may be several eV too narrow.", "r²SCAN+U can choose the wrong magnetic order, or give one to a crystal that really has none."], "caution": "Some of these results are doubtful; see the notes after them.", "values": {"filled_shells": {"Ag 4d": {"electrons_per_atom": 10.0, "centre_eV": -0.89, "lower_mark_eV": -2.3, "upper_mark_eV": -0.3}, "Ni 3d": {"electrons_per_atom": 8.1, "centre_eV": -2.33, "lower_mark_eV": -5.5, "upper_mark_eV": -1.0}, "Sc 3d": {"electrons_per_atom": 1.0, "centre_eV": -4.84, "lower_mark_eV": -5.7, "upper_mark_eV": -2.6}, "F 2p": {"electrons_per_atom": 5.7, "centre_eV": -4.12, "lower_mark_eV": -5.4, "upper_mark_eV": -2.2}}, "shares_within_0.3_eV_of_the_valence_band_top_percent": {"Ag 4d": 81, "F 2p": 16, "Ni 3d": 1, "Sc 3d": 1, "the rest": 1}, "shares_within_0.3_eV_of_the_conduction_band_bottom_percent": {"F 2p": 4, "Sc 3d": 2, "the rest": 94}, "shares_of_the_highest_filled_state_percent": {"Ag 4d": 78, "F 2p": 19, "Ni 3d": 2, "the rest": 1}, "shares_of_the_lowest_empty_state_percent": {"F 2p": 2, "Sc 3d": 2, "the rest": 96}}, "structure": {"cell": {"a": 7.432, "b": 10.525, "c": 7.778}, "sites": [["Ag", "4c", 0.2421, 0, 0], ["Ag", "4d", 0, 0.2659, 0.2104], ["Ni", "4c", 0.2481, 0, 0.4618], ["Sc", "4d", 0, 0.2481, 0.7148], ["F", "2a", 0, 0, 0.3709], ["F", "2b", 0, 0.5, 0.0482], ["F", "4d", 0, 0.1545, 0.944], ["F", "4d", 0, 0.3487, 0.4907], ["F", "8e", 0.1978, 0.1325, 0.6392], ["F", "8e", 0.1999, 0.3666, 0.7847]], "relaxed_in": "r²SCAN+U (U = 2.4 eV on Ni)", "starting_structure": "a calculated one from the Materials Cloud three-dimensional crystals database, as copied in the data set Massive Atomic Diversity"}, "ground_state": {"method": "r²SCAN+U", "program": "our DFT code", "energy_above_hull_meV_per_atom": 14, "magnetic_order": "antiferromagnetic"}, "notes_on_the_results": {"notes": ["The rest of the states lies in shells that aren't named, such as most elements' outer s, or in no orbital, as between the atoms. At the conduction-band bottom it is so large that the named shells are a poor description. Most metals' empty p shells aren't projected on, so their neighbours' counts and shares take in part of that weight."]}, "run_times": {"this_property": ["Our DFT code, r²SCAN+U single point with density of states (22 atoms, 4×4×4 k-mesh, 9×9×9 k-mesh for the density of states, spin-polarised): 2.9 min on 16 vCPUs (AMD EPYC)."]}}